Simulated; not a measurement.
{"formula": "TiNbPt2", "space_group": "P4/mmm", "property": "plasma frequency and Fermi velocity", "method": {"name": "r²SCAN", "program": "The DFT code and BoltzTraP2 26.3.1", "known_error": "In our tests on 28 metals, its plasma frequencies missed the measured ones by 13% in the median and were mostly too high, most of all in the magnets Fe and FeSn, at 1.7 and 2.6 times the measured."}, "notes": ["BoltzTraP2 interpolated the bands from 300 irreducible k-points. The sums over the Fermi surface are at 300 K, without spin–orbit coupling. The plasma frequency is Drude's, unscreened. All electrons are taken to have one mean free path λ, which isn't calculated. Correlations that make electrons heavier are left out.", "These are the figures of the magnetic order that is given, and can change much with that order.", "The remaining notes are on the crystal's structure and ground state.", "r²SCAN can give a metal moments that are too large, or that the real one lacks, and can choose the wrong order."], "caution": "The crystal's structure or ground state is in some doubt; see the notes after the results.", "structure": {"cell": {"a": 2.805, "c": 8.009}, "sites": [["Ti", "1a", 0, 0, 0], ["Nb", "1b", 0, 0, 0.5], ["Pt", "2h", 0.5, 0.5, 0.2433]], "relaxed_in": "r²SCAN", "starting_structure": "a calculated one from the Alexandria database"}, "values": {"plasma_frequency_eV": 5.94, "rms_fermi_velocity_1e5_m_per_s": 5.85, "resistivity_times_mean_free_path_1e-16_ohm_m2": 8.67, "lowest_plasma_frequency_eV": 5.93, "highest_plasma_frequency_eV": 5.97, "resistivity_times_mean_free_path_along_best_axis_1e-16_ohm_m2": 8.64, "resistivity_times_mean_free_path_along_worst_axis_1e-16_ohm_m2": 8.73, "spin_polarisation_of_current_percent": 4}, "ground_state": {"method": "r²SCAN", "program": "dft", "energy_above_hull_meV_per_atom": 13, "magnetic_order": "ferromagnetic", "kind_of_order_is_decided_in_this_method": false}, "notes_on_the_results": {"notes": ["The plasma frequency is 5.93 eV in the ab plane and 5.97 along c, with a root mean square of 5.94.", "The resistivity times λ is 8.64 × 10⁻¹⁶ Ω m² in the ab plane and 8.73 along c, with a harmonic mean of 8.67.", "The mean plasma frequency is 4.28 eV for the majority spin and 4.12 eV for the minority spin, which add in squares. In these sums the two spins have 0.34 and 0.28 states per eV and atom, with root-mean-square velocities of 5.68 and 6.06 × 10⁵ m/s. With one relaxation time, the current's spin polarisation is 4%, in favour of the majority spin.", "The remaining notes are on the crystal's structure and ground state.", "The magnetic order is undecided, since the lowest states are too close to rank with confidence."]}, "run_times": {"this_property": ["r²SCAN single point with band energies, 3 runs (4 atoms, 3,456 k-points, spin-polarised): from 11 s (bands at 126 k-points) to 16 s (bands at 320 k-points) on 16 vCPUs (AMD EPYC), summing to 40 s.", "BoltzTraP2, band interpolation and Boltzmann transport, 2 runs (4 atoms): 20 s (12 bands, 126 irreducible k-points) and 21 s (11 bands, 300 irreducible k-points) on 4 vCPUs (AMD EPYC).", "Together these used 13 vCPU-minutes."]}}